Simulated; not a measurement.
{"formula": "Ti2MoAl", "space_group": "P4/mmm", "property": "Bader charges", "method": {"name": "r²SCAN, with Bader's analysis of the density", "program": "our DFT code", "known_error": "In our tests on over 100 crystals, our DFT code's and VASP's mean charges of an element differed by 0.01 e in the median, and by about 0.3 e at most, in perchlorates, where our DFT code's match a calculation with all the electrons."}, "notes": ["A Bader charge is not an oxidation state: in a salt it's usually smaller, and in an alloy it also counts how the atoms share the space.", "Our own script averages the atoms' charges, and gives any maximum of the density on a bond between two like atoms of a non-metal or metalloid to those atoms.", "Electrons between the atoms, as in an electride, count as an atom's unless the density has a maximum there."], "structure": {"cell": {"a": 3.247, "c": 6.087}, "sites": [["Ti", "2g", 0, 0, 0.2345], ["Mo", "1c", 0.5, 0.5, 0], ["Al", "1d", 0.5, 0.5, 0.5]], "relaxed_in": "r²SCAN", "starting_structure": "a calculated one from the Open Quantum Materials Database"}, "values": {"mean_charges_e": {"Ti": 1.05, "Mo": -1.34, "Al": -0.76}, "mean_basin_volumes_Å3": {"Ti": 11.3, "Mo": 21.9, "Al": 19.6}}, "ground_state": {"method": "r²SCAN", "program": "our DFT code", "energy_above_hull_meV_per_atom": 0, "magnetic_order": "none"}, "run_times": {"this_property": ["Our DFT code, r²SCAN single point with Bader charges (4 atoms, 3,200 k-points): 14 s on 4 vCPUs (AMD EPYC)."]}}